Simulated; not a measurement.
{"formula": "KPaTiO5", "space_group": "C2/c", "property": "relaxed structure and formation energy", "method": {"name": "r²SCAN", "program": "dft", "known_error": "On compounds of Pa to Cm in our tests, with or without rVV10, it missed over 50 measured formation enthalpies by 0.07 to 0.08 eV per atom and 147 volumes by 2.2% on average. Its competing phases and elements may have used any of our builds. Put on one zero, their energies agreed within 0.13 meV per atom in nine of ten, but about one magnetic run in fifty ended in another state."}, "notes": ["A learned potential took the relaxation's first steps, and DFT finished it. No distortion of lower symmetry was looked for, except any that an order of spins or orbitals brings, so the crystal may be unstable against one.", "The values with spin–orbit coupling rest on a further run, with no atom moved. All the others leave it out. With Pa to Cm we haven't tested the coupling's effect on the formation energy against measurement, and it can differ much between functionals and between programs.", "The hull is built from a list of measured and predicted phases of these elements, in the same method. Most of those were relaxed by a learned potential and then loosely by DFT, which in a few left the potential's cell as it was.", "In our tests the cohesive energies of 22 transition metals missed by 0.4 eV per atom on average, and a compound carries its elements' errors in proportion.", "In our tests the cohesive energies of Th to Cm missed by up to 1 eV per atom.", "A label such as O1 counts that element's sites, in the structure's order.", "Our list of phases has no other structure of this formula, so none was compared.", "Few compounds of Pa have been made, so a missing competing phase is likelier than usual.", "Protactinium has no stable isotope, so this crystal is radioactive.", "Where empty 5f levels set the gap, that in r²SCAN can be far narrower than a hybrid functional's, and we haven't tested it against measurement.", "With spin–orbit coupling a gap in r²SCAN is usually too narrow, so it needn't be nearer the real one than the gap without."], "values": {"formation_energy_eV_per_atom": -3.34, "energy_above_hull_meV_per_atom": 34, "cohesive_energy_eV_per_atom": 6.6, "band_gap_eV": 3.74, "gap_is_direct": true, "least_direct_gap_eV": 3.74, "density_g_per_cm3": 4.92, "volume_Å3_per_atom": 16.78, "magnetic_order": "none", "formation_energy_with_spin_orbit_eV_per_atom": -3.355, "band_gap_with_spin_orbit_eV": 3.41, "least_direct_gap_with_spin_orbit_eV": 3.41, "dimensions_of_bonding": 3, "is_polar": false, "nearest_neighbours_Å": {"Ti–O": 1.82, "Pa–O": 2.12, "K–O": 2.61}, "neighbours": {"K": "7 O at 2.61 to 3.01 Å", "Pa": "6 O (2 at 2.12 and 4 at 2.21 Å) [PaO₆ octahedron, angles 87 to 93°]", "Ti": "4 O (2 at 1.82 and 2 at 1.83 Å) [TiO₄ tetrahedron, angles 104 to 111°]", "O1": "2 Pa at 2.12 Å (143° apart) and 1 K at 2.61 Å", "O2": "1 Ti at 1.83 Å, 1 Pa at 2.21 Å and 2 K at 2.82 and 3.01 Å", "O3": "1 Ti at 1.82 Å, 1 Pa at 2.21 Å and 1 K at 2.76 Å"}, "shortest_distances_of_other_pairs_Å": {"K–Ti": 3.47, "Pa–Ti": 3.69, "K–Pa": 3.79}, "lowest_mixture_of_other_formulas": [{"formula": "K2Ti6O13", "space_group": "C2/m", "share_of_atoms": 0.438, "formation_energy_eV_per_atom": -3.199, "structure_is_from": "the Materials Project"}, {"formula": "K2Pa4O11", "space_group": "R-3c", "share_of_atoms": 0.354, "formation_energy_eV_per_atom": -3.594, "structure_is_by_analogy": true}, {"formula": "KPaO3", "space_group": "Pm-3m", "share_of_atoms": 0.208, "formation_energy_eV_per_atom": -3.368, "structure_is_from": "the Materials Project"}], "energy_above_that_mixture_meV_per_atom": 34}, "structure": {"cell": {"a": 7.477, "b": 9.842, "c": 8.045, "beta": 114.89}, "sites": [["K", "4e", 0, 0.3328, 0.25], ["Pa", "4a", 0, 0, 0], ["Ti", "4e", 0, 0.6857, 0.25], ["O", "4e", 0, 0.0677, 0.25], ["O", "8f", 0.0896, 0.2053, 0.6164], ["O", "8f", 0.193, 0.4275, 0.899]], "relaxed_in": "r²SCAN", "before_relaxation": {"source": "a calculated one from the Alexandria database", "space_group": "C2/c", "cell": {"a": 7.592, "b": 9.902, "c": 8.136, "beta": 115.25}, "sites": [["K", "4e", 0, 0.3316, 0.25], ["Pa", "4a", 0, 0, 0], ["Ti", "4e", 0, 0.6852, 0.25], ["O", "4e", 0, 0.0648, 0.25], ["O", "8f", 0.0846, 0.2058, 0.6133], ["O", "8f", 0.1948, 0.4287, 0.8949]]}}, "notes_on_the_results": {"notes": ["Through its 6 O, Pa shares corners with 2 Pa (Pa–O–Pa 143°) and 4 Ti. Through its 4 O, Ti shares corners with 4 Pa. That count leaves out K.", "The formation energy is relative to bcc K, tetragonal Pa, ω-Ti (lower in r²SCAN than its usual form) and O₂ molecules.", "No moments survive from a start with parallel spins.", "The band gap is direct, at the zone-boundary point k = (0, 1, 0). Here k is in the reciprocal axes of the conventional cell."]}, "run_times": {"relaxation_and_ground_state": ["The learned potential PET-MAD, first guess at the structure, which DFT may not use (16 atoms): 10 s on 4 vCPUs (AMD EPYC).", "r²SCAN single point, 2 runs (16 atoms): 8 s (24 k-points) and 12 s (36 k-points, spin-polarised) on 4 vCPUs (AMD EPYC).", "r²SCAN single point (16 atoms, 180 k-points): 10 s on 16 vCPUs (AMD EPYC).", "r²SCAN relaxation (16 atoms, 36 k-points, 6 steps): 9 s on 16 vCPUs (AMD EPYC).", "r²SCAN single point with band energies, 2 runs (16 atoms, 36 k-points): 7 s (bands at 47 k-points) and 12 s (bands at 106 k-points) on 16 vCPUs (AMD EPYC).", "r²SCAN single point with band energies (16 atoms, 36 k-points, bands at 29 k-points): 20 s on 4 vCPUs (AMD EPYC).", "r²SCAN+SOC single point with band energies, 2 runs (16 atoms, 24 k-points): 9 s (bands at 10 k-points) and 16 s (with a search for the band edges over many further k-points) on 16 vCPUs (AMD EPYC).", "Together these used 20 vCPU-minutes."]}}